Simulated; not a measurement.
{"formula": "Y4MgAuZn2", "space_group": "R-3m", "property": "orbital make-up of the electronic states", "method": {"name": "r²SCAN, with Löwdin's projections of the states", "program": "our DFT code", "known_error": "In our tests on 61 crystals, our DFT code and VASP agreed within 0.05 eV on a centre and 1 point on a share nine times in ten, but another choice of orbitals often changes a share by 10 to 60% of itself, and typically moves a centre by 0.1 eV, or by 0.3 for an early metal's d and 0.7 for a metal's p."}, "notes": ["Our DFT code projects the states on free atoms' orbitals, made orthogonal by Löwdin's method, and our own script averages over energy, so counts and shares are approximate.", "A shell's centre is the mean energy of the middle 80% of its filled states, over all its element's atoms, and its marks are the means around their 10% and 90% points. Its count includes its share of the bonds, so a formally empty shell has one too.", "In our tests against measurement (in arXiv:1505.05245 and arXiv:2007.11150), r²SCAN put the d states of Zn and Cd 1.6 to 3.2 eV too high.", "Energies are from the Fermi level, and states are counted down to −12 eV, or −17 for Y 4d and Zn 3d. A shell may have gaps between its marks, so its centre is a mean and needn't be a level. Weight in a distant band can pull a mark far out, and the centre too.", "Densities of states are of both spins, and are converged to about 5%, except beside narrow peaks and in dips. Those at the Fermi level are averaged over about 0.1 eV, so beside a steep edge they take in its tail.", "The rest of the states lies in shells that aren't named, such as most elements' outer s, or in no orbital, as between the atoms. Most metals' empty p shells aren't projected on, so their neighbours' counts and shares take in part of that weight.", "The d shell of Y is wide enough to take in part of the neighbours' states, so its weight in the filled states and at the Fermi level can be too high.", "These states are calculated without spin–orbit coupling, which would split Au 5d."], "values": {"filled_shells": {"Y 4d": {"electrons_per_atom": 2.4, "centre_eV": -1.73, "lower_mark_eV": -4.8, "upper_mark_eV": -0.3}, "Au 5d": {"electrons_per_atom": 9.5, "centre_eV": -5.21, "lower_mark_eV": -5.4, "upper_mark_eV": -4.7}, "Zn 3d": {"electrons_per_atom": 9.9, "centre_eV": -7.12, "lower_mark_eV": -7.2, "upper_mark_eV": -7.1}}, "states_at_the_fermi_level_per_eV_per_atom": 0.67, "mean_states_per_eV_per_atom_in_ranges_from_the_fermi_level": {"−1.5 to 0 eV": 0.7, "−0.3 to 0 eV": 0.7, "0 to 0.3 eV": 0.65, "0 to 1.5 eV": 0.74}, "shares_at_the_fermi_level_percent": {"Y 4d": 71, "Au 5d": 2, "the rest": 27}, "states_at_the_fermi_level_per_eV_per_atom_of_its_element": {"Y 4d": 0.95, "Au 5d": 0.095, "Zn 3d": 0.011}}, "structure": {"cell": {"a": 5.124, "c": 25.124}, "sites": [["Y", "6c", 0, 0, 0.1297], ["Y", "6c", 0, 0, 0.3816], ["Mg", "3a", 0, 0, 0], ["Au", "3b", 0, 0, 0.5], ["Zn", "6c", 0, 0, 0.2605]], "relaxed_in": "r²SCAN", "starting_structure": "a calculated one from the Alexandria database"}, "ground_state": {"method": "r²SCAN", "program": "our DFT code", "energy_above_hull_meV_per_atom": 26, "magnetic_order": "none"}, "notes_on_the_results": {"notes": ["Within 1.5 eV of the Fermi level the density of states, per eV and atom and averaged over about 0.1 eV, is highest (1.16) at the upper end of that range. Within 1.5 eV of the Fermi level it is lowest (0.27) at +0.90 eV."]}, "run_times": {"this_property": ["Our DFT code, r²SCAN single point with density of states (8 atoms, 8×8×8 k-mesh, 15×15×15 k-mesh for the density of states): 25 s on 16 vCPUs (AMD EPYC)."]}}